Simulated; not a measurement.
{"formula": "Sr3Zn2O4Cl2", "space_group": "I4/mmm", "property": "effective masses", "method": {"name": "r²SCAN without spin–orbit coupling or phonons, as the bare bands' conductivity masses, averaged over each edge's carriers at 300 K", "program": "The DFT code and BoltzTraP2 26.3.1"}, "notes": ["A carrier's mass is the harmonic mean over directions.", "The distance to the next band is the least at one k-point, among the states within 0.1 eV of the edge.", "Values are capped at 50 mₑ. A heavier mass is only rough, and the interpolation's noise can make it far too light.", "Coordinates of k are in the reciprocal axes of the conventional cell.", "The remaining notes are on the crystal's structure and ground state.", "The gap of an oxide of Zn, Cd, In or tetravalent Sn in r²SCAN is often half the real one."], "caution": "Some of these results are doubtful; see the notes after them.", "values": {"electron_mass_mₑ": 0.53, "electron_masses_by_direction_mₑ": {"in the ab plane": 0.37, "along c": 3.2}, "electron_density_of_states_mass_mₑ": 0.65, "effective_density_of_conduction_states_at_300_K_per_cm3": 1.3e+19, "conduction_bottom_at": "Γ", "distance_to_the_next_conduction_band_eV": 1.91, "hole_mass_mₑ": 0.74, "hole_masses_by_direction_mₑ": {"in the ab plane": 0.49, "along c": "over 50"}, "hole_density_of_states_mass_mₑ": 1.9, "effective_density_of_valence_states_at_300_K_per_cm3": 6.5e+19, "valence_top_at": "zone-boundary point k = (0.5, 0.5, 0.5)", "distance_to_the_next_valence_band_eV": 0.03}, "structure": {"cell": {"a": 4.052, "c": 22.114}, "sites": [["Sr", "2a", 0, 0, 0], ["Sr", "4e", 0, 0, 0.1498], ["Zn", "4e", 0, 0, 0.4204], ["O", "8g", 0, 0.5, 0.0774], ["Cl", "4e", 0, 0, 0.2981]], "relaxed_in": "r²SCAN", "starting_structure": "a calculated one from the Open Quantum Materials Database"}, "ground_state": {"method": "r²SCAN", "program": "dft", "energy_above_hull_meV_per_atom": 60, "magnetic_order": "none"}, "notes_on_the_results": {"notes": ["Holes, whose edge lies at the zone-boundary point k = (0.5, 0.5, 0.5): 0.49 mₑ in the ab plane and over 97000 along c, with a harmonic mean of 0.74. Their density-of-states mass, with all bands and valleys, is 1.88 mₑ. At the edge's own wavevector, the next band lies 0.03 eV lower. Among the states within 0.1 eV of the edge, that vertical distance is no smaller.", "The gap of these bands, 0.89 eV, is well under HSE06's with spin–orbit coupling, 1.91, so their edges may be other states than the real ones, or have other shapes."], "on_the_method": {"known_error": "These bands' gap is far from HSE06's, which our tests don't cover, and a light band's mass can then be off by a factor of two or more."}}, "run_times": {"this_property": ["r²SCAN single point with band energies, 4 runs (11 atoms, 49 k-points): from 6 s (bands at 1 k-point) to 16 s (bands at 98 k-points) on 4 vCPUs (Intel Xeon), summing to 43 s.", "r²SCAN single point with band energies, 3 runs (11 atoms, 49 k-points): from 9 s (bands at 320 k-points) to 18 s (bands at 158 k-points) on 16 vCPUs (Intel Xeon), summing to 38 s.", "BoltzTraP2, band interpolation and Boltzmann transport (11 atoms, 3 bands, 313 irreducible k-points): 9 s on 4 vCPUs (AMD EPYC).", "Together these used 14 vCPU-minutes."]}}